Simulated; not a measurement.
{"material": "amorphous W₆₇B₃₃", "nominal_atomic_percent": {"B": 33.0, "W": 67.0}, "how_its_cells_were_made": "The learned potential PET-MAD-S 1.6 cooled 6 melts of about 100 atoms (starting temperature 4500 K) at 120 K/ps, with its pressure corrected to DFT's, to 45% of their starting temperature, and then to 300 K in a few ps. VASP, in r²SCAN at one k-point, without spin, then relaxed each glass's atoms and volume at 0 K. So fast a quench leaves more disorder than a real glass has, and the composition may really crystallise or unmix.", "cell": "Number 6 of 6. One cell's values scatter about the glass's.", "atoms_in_the_cell": {"B": 34, "W": 69}, "structure": {"method": "A learned potential's quench, relaxed in r²SCAN by VASP.", "cubic_cell_side_angstrom": 10.988, "positions_angstrom": {"B": [[7.43, 10.87, 3.61], [6.31, 3.05, 0.12], [5.93, 7.69, 2.0], [6.47, 3.23, 7.48], [9.52, 3.94, 3.29], [6.34, 6.85, 8.55], [6.03, 9.85, 10.78], [8.29, 9.16, 6.93], [4.81, 7.25, 7.67], [3.81, 8.29, 8.68], [3.06, 3.93, 10.53], [8.94, 5.14, 0.04], [6.37, 1.36, 7.62], [0.59, 0.64, 1.03], [2.09, 1.49, 8.76], [2.75, 5.69, 7.02], [3.42, 10.82, 3.12], [2.0, 1.5, 1.68], [6.19, 2.81, 1.83], [5.12, 0.05, 7.34], [8.38, 4.02, 7.87], [1.24, 4.84, 6.47], [8.85, 10.51, 0.89], [1.97, 9.89, 5.87], [8.41, 6.47, 5.55], [0.72, 3.24, 6.24], [8.6, 0.53, 4.72], [7.94, 4.75, 3.1], [7.63, 7.19, 9.87], [3.28, 2.17, 9.78], [0.98, 9.73, 7.32], [2.95, 5.14, 3.78], [0.76, 7.72, 0.55], [4.3, 9.54, 10.04]], "W": [[5.66, 7.59, 10.77], [1.31, 0.28, 3.96], [10.09, 10.61, 6.15], [0.36, 0.18, 8.9], [4.09, 6.72, 2.58], [5.13, 4.09, 3.38], [9.65, 1.37, 10.9], [2.56, 0.08, 10.76], [5.46, 0.92, 3.08], [3.06, 7.79, 0.44], [3.05, 10.37, 8.11], [1.58, 6.66, 5.26], [4.48, 9.87, 1.4], [10.29, 2.32, 7.89], [7.79, 6.44, 1.3], [6.67, 7.6, 6.34], [7.78, 2.32, 3.51], [1.13, 2.6, 10.66], [0.76, 4.36, 4.13], [8.1, 9.26, 10.3], [6.95, 0.87, 0.75], [4.16, 2.15, 0.89], [3.85, 0.34, 5.3], [0.23, 8.81, 4.15], [4.31, 8.97, 6.32], [5.31, 0.69, 9.68], [10.1, 8.83, 8.41], [1.48, 5.63, 10.69], [1.52, 1.22, 6.54], [10.93, 2.47, 2.24], [2.91, 8.79, 4.05], [9.97, 4.73, 6.32], [2.37, 4.11, 1.77], [10.33, 2.05, 4.83], [8.55, 6.38, 7.91], [9.93, 6.99, 10.33], [7.27, 4.58, 5.48], [3.61, 6.06, 9.23], [7.16, 5.03, 9.86], [7.26, 9.35, 1.89], [3.99, 2.03, 7.51], [4.82, 5.0, 0.61], [9.68, 6.21, 3.81], [2.98, 2.29, 3.59], [5.58, 2.44, 5.44], [7.65, 2.44, 9.31], [6.84, 10.66, 5.92], [10.13, 7.69, 6.17], [10.72, 9.77, 10.98], [8.44, 8.87, 4.47], [6.04, 9.23, 8.43], [1.55, 9.61, 1.84], [8.33, 3.4, 1.09], [5.61, 9.14, 3.96], [3.07, 3.87, 5.67], [9.86, 8.14, 1.88], [2.06, 3.82, 8.35], [0.67, 6.32, 8.03], [6.8, 6.64, 3.76], [5.09, 4.98, 7.23], [10.14, 4.37, 9.45], [8.16, 2.14, 6.4], [1.39, 6.72, 2.54], [1.57, 8.4, 9.42], [4.98, 3.52, 9.39], [10.57, 5.12, 1.45], [4.39, 6.44, 5.22], [8.36, 0.07, 8.37], [9.76, 10.92, 2.82]]}}, "density": {"method": "The volume that VASP's r²SCAN gave after the learned potential's quench.", "known_error": "Against 31 measured amorphous metals it was 3% high on average, and its root-mean-square error in a change was 9%.", "g_per_cm3": 16.3}, "resistivity": {"method": "Calculated by the Kubo–Greenwood formula, in r²SCAN without spin, by our plane-wave PAW DFT code, at 500 eV on a shifted 3×3×3 mesh. The formula's delta function is broadened to a half-width of 0.1 eV at 1/e of its height. The conductivity is averaged over the axes. The structure is VASP's relaxed one, with no thermal motion, so the temperature enters only by the Fermi function. Spin–orbit coupling, localisation beyond the cell, and a real sample's impurities, voids and surfaces are left out.", "known_error": "It narrowly missed our bar on 93 measured amorphous metals with under 40% of Mn, Fe and Co. It was about 10% low on average, and the root-mean-square error of the logarithm was 26% (32% among films), against 53% for one constant. By a split made afterwards, the 71 that are based on transition metals give 21% against 28%, with 83% of clearly different pairs in the right order, where our bar is 85%. All ten that measure over 300 µΩ cm came out at 0.4 to 0.7 of that. Only one of the 93 held nitrogen, and none was a boride or phosphide of an early transition metal.", "at_300_k_microohm_cm": 153.0, "at_other_broadenings_microohm_cm": {"0.05 eV": 152.0, "0.2 eV": 162.0, "0.4 eV": 154.0}, "notes_on_the_results": {"cautions": ["Among the checked alloys that were calculated at 100 to 200 µΩ cm, one constant did as well as this method (22%), so a small difference from another such alloy may not be real."]}}, "density_of_states": {"method": "Our sums over the same levels, in r²SCAN without spin, by our plane-wave PAW DFT code, each broadened by exp(−x²/s²) with s = 0.15 eV, and counting both spins.", "known_error": "It wasn't checked against measurements. A measured Sommerfeld coefficient is larger than the bare one, by the electrons' coupling to vibrations and spins.", "at_the_fermi_level_per_ev_and_atom": 0.45}, "run_times": ["r²SCAN ground state and Kubo–Greenwood sums in our DFT code (103 atoms): 166 s on 16 vCPUs (AMD EPYC)."]}